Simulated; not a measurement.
{"formula": "Ba5In5O12", "space_group": "P-1", "property": "surface energy and work function", "of": {"face": "(0 1 1)", "termination": "half a plane of In, with BaO2 at 0.68 Å, In at 1.34 Å and O at 1.66 Å beneath it as cut"}, "method": {"name": "r²SCAN on a slab", "program": "dft", "known_error": "In our r²SCAN tests, work functions were 0.2 eV too low on average and up to 0.7 (37 faces of 16 crystals), and five elements' mean surface energies within 21% of measurement; compounds' are untested."}, "notes": ["The surface stress is rough: in our test on one face of a metal, it went from 0.8 to 1.9 N/m with the mesh and the thickness.", "The cut leaves half of one plane on each side, and a face that ends in a whole plane can have very different values.", "The cut breaks 13.9 Ba–O (2.64 to 3.14 Å) and 6.9 In–O (2.12 to 2.18 Å) bonds per nm², for the two new faces together.", "The slab is bare and stoichiometric. A learned potential (PET-OMat) chose its cut and starting positions, from which r²SCAN relaxed it, with its middle held. A reconstruction may have been missed, and no other thickness was tried."], "caution": "Some of these results are doubtful; see the notes after them.", "structure": {"cell": {"a": 5.935, "b": 7.238, "c": 9.609, "alpha": 72, "beta": 72.67, "gamma": 88.44}, "sites": [["Ba", "1a", 0, 0, 0], ["Ba", "2i", 0.2008, 0.7876, 0.5995], ["Ba", "2i", 0.3901, 0.5988, 0.2009], ["In", "1c", 0, 0.5, 0], ["In", "2i", 0.1795, 0.2756, 0.6078], ["In", "2i", 0.4093, 0.0863, 0.2073], ["O", "1d", 0.5, 0, 0], ["O", "1g", 0, 0.5, 0.5], ["O", "2i", 0.0552, 0.9718, 0.2713], ["O", "2i", 0.1052, 0.4041, 0.7994], ["O", "2i", 0.3131, 0.2171, 0.3907], ["O", "2i", 0.3155, 0.6845, 0.9122], ["O", "2i", 0.4797, 0.1723, 0.6663]], "relaxed_in": "r²SCAN", "starting_structure": "a calculated one from the Materials Project", "slab": {"atoms": 88, "thickness_A": 12.9, "surface_cell": {"a": 10.09, "b": 11.87, "gamma": 74.7}}}, "values": {"surface_energy_J_per_m2": 0.67, "work_function_eV": null, "tensile_surface_stress_averaged_over_directions_N_per_m": 0.6, "outer_atoms_move_out_from_slab_middle_A": {"In": 0.07}}, "ground_state": {"method": "r²SCAN", "program": "dft", "energy_above_hull_meV_per_atom": 76, "magnetic_order": "none"}, "notes_on_the_results": {"notes": ["The crystal has next to no gap, but the slab has one of 1.33 eV, and its Fermi level is taken at the middle of that. So its levels are unreliable, and aren't given as values.", "By its gap, even the slab's middle seems to have lost the crystal's carriers. So the surface energy and stress may depend on the slab's thickness, and needn't be a thick crystal's.", "Another cut of this face gives 0.55 J/m², as the mean of its two sides.", "The remaining notes are on the crystal's structure and ground state.", "The ground state's Fermi level lies about 1.4 eV above a gap of about 0.8 eV, with 1 electron between them for every 22 atoms."]}, "run_times": {"this_property": ["The learned potential PET-OMat, first guess at the structure, which DFT may not use (22 atoms): 9 s on 4 vCPUs (AMD EPYC).", "The learned potential PET-OMat, screening and relaxations of candidate slabs, 3 runs (at most 112 atoms): from 4.5 min (1 face) to 13 min (17 faces) on 16 vCPUs (AMD EPYC), summing to 22 min.", "r²SCAN relaxation in a fixed cell (88 atoms, 20 k-points, cell with vacuum, 10 steps): 12 s on one H100 GPU.", "r²SCAN relaxation in a fixed cell, 4 runs (cell with vacuum): from 2.0 min (44 atoms, 28 k-points, 9 steps) to 3.3 min (88 atoms, 16 k-points, 8 steps) on 16 vCPUs, summing to 11 min.", "r²SCAN single point, 9 runs: from 74 s (44 atoms, 320 k-points) to 5.3 min (44 atoms, 330 k-points) on 16 vCPUs, summing to 20 min.", "r²SCAN single point (22 atoms, 600 k-points): 4 s on one H100 GPU.", "r²SCAN single point with band energies, 5 runs (cell with vacuum): from 2.2 min (44 atoms, 60 k-points, bands at 22 k-points) to 5.7 min (88 atoms, 40 k-points, bands at 17 k-points) on 16 vCPUs, summing to 18 min.", "Together these used 19 vCPU-hours and 16 s of an H100.", "These runs were for 5 cuts of its faces together."]}}